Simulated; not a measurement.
{"step": "Ru(EtCp)(dmpd)* + O* → Ru(CH3C(CH)CHC(CH2)CH3)(EtCp)* + OH*", "covered_by": "O*, 10 in the cell, or 5.9 a nm²", "abbreviations": {"dmpd": "2,4-dimethylpentadienyl, C7H11", "EtCp": "ethylcyclopentadienyl, C7H9"}, "face": "Ru(10-15)", "about": "Part of a network of reactions for the thermal atomic layer deposition of Ru on itself. The slab was cut from the crystal at rev-vdW-DF2's lattice (a = 2.711, c = 4.276 Å), and is 7.2 Å thick, with its lowest 50% of atoms held. It has narrow (0001) terraces, between steps of both close-packed sorts. In rev-vdW-DF2's tests of this slab with Cl, CO and an adatom, a finer k-mesh than the energies' moved an energy of adsorption by up to 0.01 eV (0.6%), a wider cell (where the site was the same) by 0.01 eV (0.6%), and more held layers by 0.13 eV (7.0%), where the percentages are of those energies' mean size.", "method": "Plane-wave PAW DFT in our DFT code. rev-vdW-DF2 made the structures and vibrations, from starts that learned potentials proposed, and r²SCAN+rVV10, optB88-vdW and RPBE are single points on those structures. optB88-vdW is close kin to rev-vdW-DF2, so their agreement shows little. RPBE has no dispersion, so it binds large fragments too weakly, to the slab and to each other. A star marks what is adsorbed. Energies are electronic, with no zero-point energy unless they say so. PET-MAD ran with D3 dispersion. The slab is Ru100, with its lowest 50 atoms held, in a cell of 1.69 nm² by 27.5 Å, with a dipole correction. Its k-mesh is 2×2 shifted for structures and 2×2 shifted for energies, which are extrapolated from a Gaussian smearing of 0.2 eV. Each energy had a search for lower electronic states. rev-vdW-DF2's also tested for a magnet, and the other methods have spin only where it found one. In a bond or a structure the slab's atoms are marked (s) and the layer's (l), and z is from the slab's highest atom under the layer alone. Atoms count as bonded within 1.22 times the sum of their covalent radii plus 0.1 Å, and hollows of different stacking aren't told apart. Wavenumbers are with the slab held still, so by the reduced mass the stretch of a bond to one of its atoms is too low, by up to about half where that atom is much the lighter. The layer is held still too, so the stretch of a heavy atom's bond to one of its light atoms can be several times too low. The layer's copies are spectators, and whatever the equation names is added to them. Every structure has that same count, which stay whole on the slab but are arranged anew, and its energy is taken against the layer alone, as its own search arranged it, which needn't be the lowest way. What is added can squeeze the spectators into the rest of a small cell, which can cost more than on a wide face at this coverage. Only a metal atom that is added, bare or in a complex, may bond to spectators, and not if one of its ligands is their like. Any other bond to one counts as another species, and so as another step. Whether such a layer would form, or last at a process's temperature, isn't tested here. Each reactant and product is at its lowest found, in a cell of its own with the whole layer. But Ru(EtCp)(dmpd)* was sought by landing the free molecule, so a lower form may lie behind a barrier. A path may pass through such a form, and the values still count from the given one.", "the_layer_alone_in_rev-vdW-DF2": {"copies_by_their_bonds": {"O to 3 Ru": 8, "O to 2 Ru": 2}}, "search": "The learned potential PET-MAD began 18 scans and 40 guesses with the bonds half made, tried tops in 112 further arrangements of the spectators, and refined the lowest. Another search began from a low pose of Ru(EtCp)(dmpd)* that DFT had relaxed. DFT tried only the lowest few paths, and a lower one may exist. Moves between sites, of the spectators too, are taken to be faster than the step.", "known_errors": ["Against 15 barriers of small molecules on Ru, Rh, Ir and NiAl, derived from measurements (three are those of functionals that match molecular beams, one of them RPBE), the mean absolute error was 0.41 eV (46% of the mean size) in rev-vdW-DF2, 0.50 (55%) in r²SCAN+rVV10, 0.35 (39%) in optB88-vdW and 0.16 (18%) in RPBE. On average rev-vdW-DF2 put the 7 from the gas 0.56 eV (77%) too low, the 5 splittings on the surface 0.29 eV (31%) too low and the 3 recombinations 0.28 eV (22%) too high. In rev-vdW-DF2, 29 differences between them of over 0.2 eV (0.87 on average) were 58% off, and 86% had the right sign. So rev-vdW-DF2 missed our pass mark (0.2 eV and 25%, with differences under 50% off and 85% right in sign). RPBE met it. Trends between faces are barely tested. No measured case had a halogen, a precursor or a large ligand, or was on Mo or a silicide.", "In all 26 whole reactions that were checked against tabulated enthalpies (of metal halides, carbonyls and RuO₄), all four methods put the way from the gaseous precursor to the film too far uphill, by a mean 1.6 to 1.9 eV a molecule (47% to 57% of the mean size). Their spread doesn't show this error, and how it's shared among the steps is unknown.", "That check is of clean faces. Among spectators only two values were checked, water's binding among O on Ru and CO's barrier to burning among O on Rh (with 0.44 of a layer, against the measured 0.5), and the mean absolute error was 0.18 eV (20% of the mean size) in rev-vdW-DF2, 0.33 (37%) in r²SCAN+rVV10, 0.18 (21%) in optB88-vdW and 0.27 (30%) in RPBE. These are too few for a pass.", "A lower arrangement may exist. A fragment that is no step's reactant has seldom had such a start.", "Of 161 random states and tops on covered faces, a search twice as long from another seed found one lower by over 0.1 eV for 29 (18%), by 1.12 eV at most, and only a higher one for 25. It found one for 1 of the 2 that had none.", "In 14 random cases with no spin in the narrower cells, VASP's r²SCAN+rVV10 gave the saddles' heights over their two ends within 0.008 eV of this program's on average (1.0% of their mean size), and 0.04 eV at worst."], "outcome": "The top is a saddle that was converged on DFT's forces, with a negative curvature along its mode. DFT relaxations from its two sides gave the structures before and after it. Those could stop at 0.05 eV/Å, so either may be a shelf and no true minimum.", "top_above_the_reactants_eV": {"covered": {"r²SCAN+rVV10": 1.8, "optB88-vdW": 2.25, "RPBE": 2.75}, "clean": {"r²SCAN+rVV10": 0.18, "optB88-vdW": 0.39, "RPBE": 0.82}}, "rise_of_the_top_from_the_clean_face_eV": {"r²SCAN+rVV10": 3.71, "optB88-vdW": 3.45, "RPBE": 3.97, "signs": "agree"}, "rates": {"about": "By transition-state theory, at kT/h over the highest in free energy of the top and the two sides, with no tunnelling, diffusion or count of equivalent paths. Where two fragments meet, a constant is per site, and is to be multiplied by both coverages. The adsorbate's atoms vibrate harmonically on a rigid slab, with imaginary modes and those under 50 cm⁻¹ raised to that, which understates the entropy of what is loosely bound. They leave out the layer's own vibrations and the entropy of its arrangements. The products apart have no energy here, so no rise to them is counted.", "°C": [200, 300, 400], "forward": {"rev-vdW-DF2_zero_point_change_to_the_top_eV": -0.18, "rev-vdW-DF2_prefactor_over_the_top_at_300_°C_per_s": "3.8e+12", "log10_rate_constant_per_s": {"rev-vdW-DF2": [-7.3, -3.7, -1.3], "r²SCAN+rVV10": [-4.7, -1.6, 0.5], "optB88-vdW": [-9.4, -5.6, -2.8], "RPBE": [-14.8, -10.0, -6.6], "range": [10.1, 8.4, 7.1], "range_without_RPBE": [4.7, 4.0, 3.3]}}}, "in_rev-vdW-DF2": {"apart": {"Ru(EtCp)(dmpd)*": "Ru to 3 Ru; C to 1 Ru (×4)", "O*": "O to 3 Ru"}, "along_the_path": {"before": {"eV_against_the_top_on_the_structures_mesh": -0.71, "parting_C13–H14_Å": 1.08, "forming_H14–O36_Å": 1.9, "bonded": "Ru to 4 Ru; C to 2 Ru (×2); C to 1 Ru; O to 3 Ru"}, "top": {"eV_against_the_top_on_the_structures_mesh": 0.0, "parting_C13–H14_Å": 1.36, "forming_H14–O36_Å": 1.22, "bonded": "Ru to 3 Ru; C to 2 Ru (×2); C to 1 Ru (×2); O to 3 Ru"}, "after": {"eV_against_the_top_on_the_structures_mesh": -0.53, "parting_C13–H14_Å": 3.4, "forming_H14–O36_Å": 0.99, "bonded": "Ru to 2 Ru; C to 2 Ru (×2); C to 1 Ru (×2); O to 2 Ru"}}, "at_the_top": {"bonds_to_the_slab_Å": {"Ru1–Ru(s)": [2.73, 2.77, 3.15], "C2–Ru(s)": [2.34, 2.44], "C5–Ru(s)": [2.12], "C10–Ru(s)": [2.23, 2.41], "C13–Ru(s)": [2.15], "O36–Ru(s)": [2.03, 2.09, 2.19]}, "own_bonds_Å": {"C2–C5": 1.44, "C5–C6": 1.51, "C5–C10": 1.47, "Ru1–C12": 2.26, "C10–C12": 1.51, "Ru1–C13": 2.12, "C12–C13": 1.46, "C13–H14": 1.36, "C12–C16": 1.53, "C20–C24": 1.53, "Ru1–C27": 2.3, "C24–C27": 1.49, "Ru1–C28": 2.23, "C27–C28": 1.42, "Ru1–C30": 2.18, "C28–C30": 1.44, "Ru1–C32": 2.21, "C30–C32": 1.43, "Ru1–C34": 2.26, "C27–C34": 1.43, "C32–C34": 1.43, "H14–O36": 1.22}, "bader_charge_e": -0.67, "bader_charges_e": {"Ru1": 0.5, "C2": -0.22, "C5": -0.09, "C6": 0.03, "C10": -0.19, "C12": -0.07, "C13": -0.44, "C16": 0.03, "C20": 0.03, "C24": 0.07, "C27": -0.06, "C28": -0.09, "C30": -0.09, "C32": -0.08, "C34": -0.1, "O36": -0.95}, "work_function_eV": {"the_layer_alone": 5.87, "with_it": 4.38}, "wavenumbers_cm-1": "1196i 46 56 78 79 84 109 112 132 159 168 177 206 214 224 232 234 238 256 284 321 329 336 355 367 373 386 407 429 457 488 545 548 559 590 599 619 644 730 755 782 788 803 813 823 836 861 876 889 903 925 964 968 979 987 998 1003 1010 1016 1025 1036 1042 1056 1059 1111 1145 1191 1209 1219 1224 1253 1280 1286 1295 1348 1353 1356 1357 1373 1377 1388 1413 1425 1429 1434 1434 1440 1445 1465 2702 2723 2908 2940 2945 2972 2975 2978 2982 2994 3009 3010 3016 3059 3068 3111 3139 3141 3157", "to_the_nearest_spectators_Å": ["H35–O(l) 2.34", "H15–O(l) 2.36", "H4–O(l) 2.52"]}}, "notes": ["Some of the clean face's values are from a cell of another width.", "The two faces' tops are bound in unlike ways, so their difference includes a change of path."], "run_times": ["a search for a fragment's layers with the learned potential PET-MAD (140 atoms): 4,876 s on 16 vCPUs (AMD EPYC).", "anneals by molecular dynamics, and relaxations with a learned potential, and not DFT (110 atoms): 48 s on one shared H100.", "relaxations with a learned potential, and not DFT (110 atoms): 1 s on one shared H100.", "rev-vdW-DF2 relaxation of a slab in our DFT code, 5 runs (110 atoms): 116 to 277 s each on 16 vCPUs (AMD EPYC, Intel Xeon).", "rev-vdW-DF2 single point on a slab in our DFT code, with a search for lower electronic states, 4 runs (110 to 146 atoms): 84 to 928 s each on 16 vCPUs (AMD EPYC, Intel Xeon).", "a search for a fragment's poses with the learned potential PET-MAD (135 atoms): 2,777 s on 16 vCPUs (AMD EPYC).", "a search for a step's saddles with the learned potential PET-MAD, 3 runs (136 to 146 atoms): 2,602 to 4,767 s each on 16 vCPUs (AMD EPYC, Intel Xeon).", "a search for a fragment's poses among spectators with the learned potential PET-MAD (145 atoms): 1,449 s on 16 vCPUs (AMD EPYC).", "rev-vdW-DF2 search for a saddle and its ends in our DFT code, with the learned potential PET-MAD choosing the steps, 2 runs (146 atoms): 2,461 to 4,548 s each on 16 vCPUs (AMD EPYC, AMD EPYC 9755).", "r²SCAN+rVV10 single point on a slab in our DFT code, with a search for lower electronic states, 2 runs (110 to 146 atoms): 303 to 457 s each on 16 vCPUs (AMD EPYC, Intel Xeon).", "optB88-vdW single point on a slab in our DFT code, with a search for lower electronic states, 2 runs (110 to 146 atoms): 188 to 210 s each on 16 vCPUs (Intel Xeon).", "RPBE single point on a slab in our DFT code, with a search for lower electronic states, 2 runs (110 to 146 atoms): 96 to 164 s each on 16 vCPUs (Intel Xeon).", "rev-vdW-DF2 force constants of an adsorbate by finite differences in our DFT code, 6 runs (146 atoms): 1,475 to 3,628 s each on 16 vCPUs (AMD EPYC, Intel Xeon)."]}